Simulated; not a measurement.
{"material": "LaSi₂ on InAlAs₂(001)", "family": "semiconductors under one contact", "design": {"semiconductor": "InAlAs2", "face": "(001)", "contact": "LaSi2"}, "name": "LaSi₂ on InAlAs₂(001)", "semiconductor": "InAlAs2", "semiconductor_face": "(001)", "contact": "LaSi2", "contact_structure": "ThSi₂ type", "contact_space_group": "I4_1/amd", "spin": "none, so any magnetic order is left out", "terminating_element": null, "segregated_element": null, "method": "Periodic cells of alternating semiconductor and contact, each with two interfaces and its own orientation of the contact, which takes the strain. The learned potential PET-MAD chose each cell's endings and arrangement. Our DFT code then relaxed all but the semiconductor's middle in r²SCAN (PAW, 480 eV). A barrier joins r²SCAN's Fermi level to the bulk's HSE06 band edges through the electrostatic potential in that middle, with spin–orbit coupling in the valence edge. It and the interface energy are means of the cell's two interfaces. The interface energy is against the bulk semiconductor and the strained contact, whose strain energy is the learned potential's, at the chemical potentials given, which are in the middle of any range that is left free, and against the pure element for any added atoms. That with no reservoir has each cell at the potentials that favour it least, of those that the two crystals allow with the difference between the two mixed elements held as given. A relaxation has settled once its forces are under 0.12 eV/Å and the next step promises under 0.03 eV, or once they are under 0.35 eV/Å and two steps have gained under 0.03 eV.", "check_against_measurements": {"summary": "The calculated electron barriers were compared with 84 published values, for cleanly laid metals and a few silicides on 16 semiconductors, and their difference between two semiconductors under one contact was 0.42 eV off (root mean square), or 0.38 eV without two partly finished cases. Diamond, SiC, GaN and ZnO were then set aside, as their barriers had been 0.6 to 1.2 eV off in separate checks of changing the contact, and on the other eleven it was 0.30 eV off, against 0.58 eV for predicting none, with barriers that were 0.16 eV too low on average, and nearly 0.4 eV on ZnS, ZnTe and CdTe. The difference between two contacts on one III–V crystal was worse than predicting none, and so was that between two nitrides or other such compounds on Si or Ge. On Ge, counting a later comparison, six of the seven contacts that were calculated under 0.35 eV measure 0.49 to 0.60. The ordered alloys, InAs, GaSb, AlSb, AlP, BP, BAs, BeTe, CdSe, the polar faces of CdS, compound contacts on any of these but Si and Ge, hole barriers, interface energies and the effect of changing the face are unchecked.", "properties": {"electron barrier": {"bar": "missed, with an error in a change of 0.42 eV, against a bar of 0.40 and 1.50 for predicting no change, once two partly finished cases are counted", "least_change_taken_as_resolved": "0.45 eV"}}, "failed": {"a barrier's change between two contacts on one III–V crystal": "an error in a change of 0.22 eV, against a bar of 0.40 and 0.17 for predicting no change", "a barrier's change between two nitrides or other such compounds on Si or Ge": "an error in a change of 0.36 eV, against a bar of 0.40 and 0.26 for predicting no change"}}, "notes": ["arsenic's chemical potential is against its layers as r²SCAN relaxed them, which lie much further apart than in grey arsenic", "every interface is clean and at 0 K; the search lets the outer 3 to 4 Å of each crystal mix, which for a reactive metal can take up most or all of the contact, as that may be only 11 Å thick", "the search is short and can miss the lowest arrangement, and the barriers have no image lowering or band bending", "the k-mesh is shifted to leave out the zone's centre, so states at a band's very edge aren't sampled; a negative barrier means that the Fermi level lies in the band, and its size is rough", "VASP supplied the band edges' small steps from the k-mesh to the true extrema, and the spin–orbit shift", "the two mixed elements' chemical potentials differ as the energies of formation of InAs and AlAs do, or as nearly as the contact allows", "InAlAs₂ is an ordered crystal, which stands for the alloy with equal parts"], "caution": "Some of these results are doubtful; see the notes after them.", "electron_barrier_eV": 0.32, "hole_barrier_eV": 1.04, "hse06_band_gap_eV": 1.36, "interface_energy_J_per_m2": -0.39, "interface_energy_with_no_reservoir_J_per_m2": 0.5, "values_are": "means over the cells", "cells_without_a_result": 0, "barrier_standard_error_eV": 0.1, "barrier_standard_error_is": "from the 0.14 eV by which such a contact's cells usually scatter", "chemical_potentials_against_the_elements_eV": {"In": -0.37, "Al": -0.85, "As": -0.37, "La": -1.06, "Si": -0.53}, "cells": [{"contact_face": "(001)", "contact_strains_percent": [-5.0, -5.1], "area_angstrom2": 69.1, "formula": "Al16As36In16La26Si40", "electron_barrier_eV": 0.39, "hole_barrier_eV": 0.97, "interface_energy_J_per_m2": -0.47, "k_mesh": [4, 4, 1], "largest_force_eV_per_angstrom": 0.033, "relaxation_settled": true, "thickest_mixed_layer_angstrom": 2.2, "contact_atoms": 66, "contact_atoms_over_3.6_angstrom_from_the_semiconductors": 52, "structure_from_the_learned_potential": {"lattice_angstrom": [[8.311, 0.0, 0.0], [0.0, 8.311, 0.0], [1.978, -0.014, 46.134]], "species": ["Si", "Si", "Si", "Si", "Si", "Si", "Si", "Si", "La", "La", "La", "La", "As", "As", "As", "As", "In", "In", "La", "In", "In", "La", "As", "As", "As", "As", "Al", "Al", "Al", "Al", "As", "As", "As", "As", "In", "In", "In", "In", "As", "As", "As", "As", "Al", "Al", "Al", "Al", "As", "As", "As", "As", "In", "In", "In", "In", "As", "As", "As", "As", "Al", "Al", "Al", "Al", "As", "As", "As", "As", "In", "In", "In", "In", "As", "As", "As", "As", "Al", "Al", "Al", "Al", "As", "As", "As", "As", "La", "La", "La", "La", "Si", "Si", "Si", "Si", "Si", "Si", "Si", "Si", "La", "La", "La", "La", "Si", "Si", "Si", "Si", "Si", "Si", "Si", "Si", "La", "La", "La", "La", "Si", "Si", "Si", "Si", "Si", "Si", "Si", "Si", "La", "La", "La", "La", "Si", "Si", "Si", "Si", "Si", "Si", "Si", "Si", "La", "La", "La", "La"], "cartesian_positions_angstrom": [[4.25, 4.159, -17.012], [8.404, 4.159, -17.013], [8.38, 8.314, -17.001], [4.256, 8.314, -17.008], [4.259, 6.238, -15.812], [8.396, 2.075, -15.798], [4.261, 2.078, -15.812], [8.397, 6.239, -15.8], [6.338, 4.164, -14.607], [2.173, 4.163, -14.638], [2.165, 8.318, -14.61], [6.309, 8.316, -14.535], [5.966, 2.158, -12.368], [2.528, 2.008, -12.398], [2.528, 6.322, -12.399], [5.97, 6.167, -12.361], [0.151, 5.57, -11.603], [0.149, 2.768, -11.622], [4.04, 4.167, -10.915], [6.129, 1.384, -9.816], [6.13, 6.954, -9.807], [2.264, 8.321, -10.141], [8.485, 2.056, -8.763], [8.487, 6.266, -8.756], [3.926, 2.113, -8.561], [3.924, 6.217, -8.561], [0.006, 0.011, -7.304], [0.057, 4.157, -7.378], [4.16, 8.32, -7.169], [4.138, 4.166, -7.164], [6.265, 0.002, -5.911], [6.292, 4.156, -5.947], [2.055, 0.001, -5.886], [2.045, 4.157, -5.884], [6.233, 6.233, -4.298], [6.233, 2.078, -4.298], [2.078, 6.233, -4.298], [2.078, 2.078, -4.298], [0.0, 6.233, -2.695], [0.0, 2.078, -2.695], [4.156, 6.233, -2.695], [4.156, 2.078, -2.695], [0.0, 0.0, -1.348], [0.0, 4.156, -1.348], [4.156, 8.311, -1.348], [4.156, 4.156, -1.348], [6.233, 0.0, 0.0], [6.233, 4.156, 0.0], [2.078, 0.0, 0.0], [2.078, 4.156, 0.0], [6.233, 6.233, 1.603], [6.233, 2.078, 1.603], [2.078, 6.233, 1.603], [2.078, 2.078, 1.603], [0.0, 6.233, 3.206], [0.0, 2.078, 3.206], [4.156, 6.233, 3.206], [4.156, 2.078, 3.206], [0.0, 0.0, 4.554], [0.0, 4.156, 4.554], [4.156, 8.311, 4.554], [4.156, 4.156, 4.554], [6.233, -0.006, 5.916], [6.233, 4.15, 5.916], [2.077, -0.006, 5.916], [2.077, 4.15, 5.916], [6.228, 6.228, 7.512], [6.228, 2.072, 7.512], [2.072, 2.072, 7.512], [2.072, 6.228, 7.512], [4.151, 2.062, 9.137], [8.307, 2.062, 9.137], [4.151, 6.217, 9.137], [8.307, 6.217, 9.137], [8.307, 8.294, 10.462], [4.151, 8.294, 10.462], [8.307, 4.139, 10.462], [4.151, 4.139, 10.462], [2.074, 8.296, 11.934], [2.074, 4.14, 11.934], [6.229, 8.296, 11.934], [6.229, 4.14, 11.934], [4.153, 6.216, 13.452], [8.309, 6.216, 13.452], [8.309, 2.06, 13.452], [4.153, 2.06, 13.452], [6.229, 4.135, 14.686], [6.229, 8.29, 14.686], [2.074, 4.135, 14.686], [2.073, 8.29, 14.686], [6.229, 2.056, 15.885], [6.229, 6.212, 15.885], [2.074, 6.212, 15.885], [2.074, 2.056, 15.885], [8.304, 4.135, 17.08], [8.304, -0.021, 17.08], [4.148, 4.135, 17.08], [4.148, -0.021, 17.08], [2.069, 6.21, 18.317], [2.069, 2.055, 18.317], [6.225, 6.21, 18.317], [6.225, 2.055, 18.317], [8.303, 6.216, 19.517], [8.303, 2.061, 19.517], [4.147, 6.216, 19.517], [4.147, 2.061, 19.517], [2.072, -0.018, 20.721], [2.072, 4.137, 20.721], [6.227, -0.018, 20.721], [6.227, 4.137, 20.721], [8.305, 6.214, 21.923], [8.305, 2.058, 21.922], [4.149, 6.214, 21.922], [4.149, 2.058, 21.922], [8.306, 8.292, 23.127], [8.306, 4.136, 23.126], [4.15, 8.292, 23.127], [4.15, 4.136, 23.127], [6.224, 6.218, 24.33], [6.224, 2.062, 24.33], [2.069, 6.218, 24.33], [2.069, 2.062, 24.33], [8.302, 8.296, 25.525], [8.301, 4.14, 25.523], [4.145, 8.296, 25.527], [4.145, 4.14, 25.526], [6.225, -0.012, 26.725], [6.223, 4.143, 26.724], [2.066, -0.012, 26.731], [2.067, 4.143, 26.727], [8.305, 2.067, 27.915], [8.305, 6.222, 27.914], [4.147, 2.064, 27.918], [4.147, 6.225, 27.918]]}, "structure_relaxed_in_r2scan": {"lattice_angstrom": [[8.311, 0.0, 0.0], [0.0, 8.311, 0.0], [1.98, -0.021, 46.386]], "species": ["Si", "Si", "Si", "Si", "Si", "Si", "Si", "Si", "La", "La", "La", "La", "As", "As", "As", "As", "In", "In", "La", "In", "In", "La", "As", "As", "As", "As", "Al", "Al", "Al", "Al", "As", "As", "As", "As", "In", "In", "In", "In", "As", "As", "As", "As", "Al", "Al", "Al", "Al", "As", "As", "As", "As", "In", "In", "In", "In", "As", "As", "As", "As", "Al", "Al", "Al", "Al", "As", "As", "As", "As", "In", "In", "In", "In", "As", "As", "As", "As", "Al", "Al", "Al", "Al", "As", "As", "As", "As", "La", "La", "La", "La", "Si", "Si", "Si", "Si", "Si", "Si", "Si", "Si", "La", "La", "La", "La", "Si", "Si", "Si", "Si", "Si", "Si", "Si", "Si", "La", "La", "La", "La", "Si", "Si", "Si", "Si", "Si", "Si", "Si", "Si", "La", "La", "La", "La", "Si", "Si", "Si", "Si", "Si", "Si", "Si", "Si", "La", "La", "La", "La"], "cartesian_positions_angstrom": [[4.255, 4.161, -17.069], [8.394, 4.161, -17.057], [8.381, 8.316, -17.051], [4.26, 8.316, -17.071], [4.258, 6.237, -15.832], [8.386, 2.082, -15.799], [4.258, 2.084, -15.832], [8.386, 6.239, -15.799], [6.322, 4.16, -14.577], [2.172, 4.16, -14.637], [2.175, 8.316, -14.64], [6.304, 8.316, -14.556], [5.947, 2.097, -12.34], [2.537, 2.0, -12.407], [2.537, 6.32, -12.408], [5.947, 6.223, -12.34], [0.142, 5.56, -11.619], [0.142, 2.761, -11.62], [4.07, 4.16, -10.92], [6.125, 1.37, -9.774], [6.125, 6.948, -9.774], [2.3, 8.315, -10.185], [8.505, 2.079, -8.768], [8.504, 6.238, -8.768], [3.909, 2.113, -8.535], [3.908, 6.205, -8.535], [0.014, 0.002, -7.332], [0.048, 4.158, -7.378], [4.152, 8.314, -7.153], [4.139, 4.158, -7.143], [6.276, 0.0, -5.915], [6.294, 4.156, -5.934], [2.041, 0.0, -5.876], [2.035, 4.156, -5.873], [6.233, 6.233, -4.298], [6.233, 2.078, -4.298], [2.078, 6.233, -4.298], [2.078, 2.078, -4.298], [0.0, 6.233, -2.695], [0.0, 2.078, -2.695], [4.156, 6.233, -2.695], [4.156, 2.078, -2.695], [0.0, 0.0, -1.348], [0.0, 4.156, -1.348], [4.156, 8.311, -1.348], [4.156, 4.156, -1.348], [6.233, 0.0, 0.0], [6.233, 4.156, 0.0], [2.078, 0.0, 0.0], [2.078, 4.156, 0.0], [6.233, 6.233, 1.603], [6.233, 2.078, 1.603], [2.078, 6.233, 1.603], [2.078, 2.078, 1.603], [0.0, 6.233, 3.206], [0.0, 2.078, 3.206], [4.156, 6.233, 3.206], [4.156, 2.078, 3.206], [0.0, 0.0, 4.554], [0.0, 4.156, 4.554], [4.156, 8.311, 4.554], [4.156, 4.156, 4.554], [6.233, -0.004, 5.889], [6.233, 4.152, 5.89], [2.078, -0.004, 5.889], [2.078, 4.152, 5.889], [6.231, 6.229, 7.478], [6.231, 2.073, 7.478], [2.076, 2.073, 7.477], [2.076, 6.229, 7.477], [4.153, 2.068, 9.063], [8.31, 2.068, 9.062], [4.153, 6.224, 9.063], [8.31, 6.224, 9.062], [8.307, 8.301, 10.387], [4.153, 8.301, 10.388], [8.307, 4.146, 10.387], [4.153, 4.146, 10.388], [2.074, 8.299, 11.849], [2.074, 4.143, 11.849], [6.23, 8.299, 11.846], [6.231, 4.143, 11.846], [4.15, 6.218, 13.411], [8.303, 6.218, 13.41], [8.303, 2.063, 13.41], [4.15, 2.063, 13.411], [6.224, 4.139, 14.687], [6.224, 8.294, 14.688], [2.071, 4.139, 14.681], [2.071, 8.294, 14.683], [6.226, 2.061, 15.892], [6.226, 6.216, 15.892], [2.071, 6.216, 15.888], [2.071, 2.061, 15.888], [8.303, 4.138, 17.09], [8.303, -0.018, 17.091], [4.147, 4.138, 17.092], [4.147, -0.018, 17.092], [2.069, 6.215, 18.316], [2.069, 2.059, 18.316], [6.226, 6.215, 18.315], [6.226, 2.059, 18.315], [8.303, 6.216, 19.597], [8.303, 2.06, 19.597], [4.147, 6.216, 19.597], [4.147, 2.061, 19.597], [2.07, -0.018, 20.787], [2.069, 4.138, 20.788], [6.225, -0.018, 20.783], [6.225, 4.138, 20.783], [8.303, 6.215, 21.996], [8.303, 2.061, 21.995], [4.147, 6.216, 21.992], [4.147, 2.06, 21.992], [8.302, 8.294, 23.277], [8.302, 4.138, 23.278], [4.15, 8.294, 23.277], [4.151, 4.138, 23.276], [6.225, 6.217, 24.507], [6.225, 2.061, 24.507], [2.071, 6.217, 24.512], [2.071, 2.061, 24.512], [8.308, 8.295, 25.665], [8.306, 4.139, 25.67], [4.143, 8.295, 25.667], [4.144, 4.139, 25.67], [6.224, -0.016, 26.93], [6.223, 4.14, 26.933], [2.072, -0.016, 26.942], [2.071, 4.14, 26.943], [8.304, 2.063, 28.115], [8.304, 6.216, 28.115], [4.146, 2.061, 28.126], [4.146, 6.219, 28.126]]}}, {"contact_face": "(001)", "contact_strains_percent": [-5.0, -5.1], "area_angstrom2": 86.3, "formula": "Al20As45In20La27Si40", "electron_barrier_eV": 0.25, "hole_barrier_eV": 1.11, "interface_energy_J_per_m2": -0.31, "k_mesh": [4, 4, 1], "largest_force_eV_per_angstrom": 0.07, "relaxation_settled": true, "thickest_mixed_layer_angstrom": 2.8, "contact_atoms": 67, "contact_atoms_over_3.6_angstrom_from_the_semiconductors": 48, "structure_from_the_learned_potential": {"lattice_angstrom": [[4.156, 8.311, 0.0], [-8.311, 4.156, 0.0], [0.554, 3.383, 42.5]], "species": ["Si", "Si", "Si", "Si", "Si", "Si", "Si", "Si", "Si", "Si", "La", "La", "La", "La", "La", "As", "As", "As", "As", "As", "In", "In", "In", "In", "In", "La", "As", "As", "As", "As", "As", "Al", "Al", "Al", "Al", "Al", "As", "As", "As", "As", "As", "In", "In", "In", "In", "In", "As", "As", "As", "As", "As", "Al", "Al", "Al", "Al", "Al", "As", "As", "As", "As", "As", "In", "In", "In", "In", "In", "As", "As", "As", "As", "As", "Al", "Al", "Al", "Al", "Al", "As", "As", "As", "As", "As", "In", "In", "In", "In", "In", "As", "As", "As", "As", "As", "Al", "Al", "Al", "Al", "Al", "La", "As", "As", "As", "As", "As", "La", "La", "La", "La", "La", "Si", "Si", "Si", "Si", "Si", "Si", "Si", "Si", "Si", "Si", "La", "La", "La", "La", "La", "Si", "Si", "Si", "Si", "Si", "Si", "Si", "Si", "Si", "Si", "La", "La", "La", "La", "La", "Si", "Si", "Si", "Si", "Si", "Si", "Si", "Si", "Si", "Si", "La", "La", "La", "La", "La"], "cartesian_positions_angstrom": [[-2.856, 6.647, -16.116], [2.918, 5.842, -16.115], [-6.202, 4.17, -16.078], [0.443, 9.142, -16.068], [-0.377, 3.351, -16.07], [-4.127, 8.32, -15.03], [-1.626, 5.015, -14.899], [-0.841, 10.796, -14.891], [-7.422, 5.841, -14.891], [1.679, 7.464, -14.901], [-3.745, 11.229, -13.698], [-4.513, 5.419, -13.697], [-2.049, 2.088, -13.614], [-1.213, 7.879, -13.611], [1.267, 4.611, -13.602], [-4.132, 8.325, -12.701], [-4.996, 2.566, -12.458], [-7.407, 5.771, -12.445], [-1.634, 4.896, -12.398], [1.684, 7.596, -12.398], [-2.071, 2.089, -10.417], [-1.959, 9.261, -10.425], [-6.333, 7.38, -10.396], [-1.968, 6.416, -10.182], [1.985, 6.073, -10.184], [-6.229, 4.162, -9.933], [-4.225, 6.24, -8.775], [-4.068, 10.398, -8.774], [0.027, 2.064, -8.671], [-0.016, 10.412, -8.674], [0.008, 6.238, -8.473], [-4.12, 4.15, -7.248], [-4.15, 8.321, -7.306], [-0.03, 0.016, -7.246], [0.025, 4.102, -7.228], [-0.018, 8.376, -7.229], [-6.231, 4.156, -5.942], [-6.2, 8.306, -5.917], [2.074, 8.314, -5.909], [-2.068, 4.154, -5.909], [-2.102, 8.317, -5.916], [-2.078, 10.389, -4.298], [-6.233, 6.233, -4.298], [2.078, 6.233, -4.298], [-2.078, 2.078, -4.298], [-2.078, 6.233, -4.298], [-4.156, 2.078, -2.695], [-4.156, 6.233, -2.695], [-4.156, 10.389, -2.695], [0.0, 2.078, -2.695], [0.0, 6.233, -2.695], [-4.156, 4.156, -1.348], [-4.156, 8.311, -1.348], [0.0, 0.0, -1.348], [0.0, 4.156, -1.348], [0.0, 8.311, -1.348], [-6.233, 4.156, 0.0], [-6.233, 8.311, 0.0], [2.078, 8.311, 0.0], [-2.078, 4.156, 0.0], [-2.078, 8.311, 0.0], [-2.078, 10.389, 1.603], [-6.233, 6.233, 1.603], [2.078, 6.233, 1.603], [-2.078, 2.078, 1.603], [-2.078, 6.233, 1.603], [-4.156, 2.078, 3.206], [-4.156, 6.233, 3.206], [-4.156, 10.389, 3.206], [0.0, 2.078, 3.206], [0.0, 6.233, 3.206], [-4.156, 4.156, 4.554], [-4.156, 8.311, 4.554], [0.0, 0.0, 4.554], [0.0, 4.156, 4.554], [0.0, 8.311, 4.554], [-6.271, 4.142, 5.914], [-6.227, 8.389, 5.907], [2.082, 8.323, 5.942], [-2.054, 4.095, 5.894], [-2.078, 8.287, 5.91], [-6.275, 6.286, 7.418], [-1.981, 6.177, 7.454], [-2.132, 10.354, 7.502], [-2.084, 2.073, 7.574], [2.17, 6.279, 7.586], [-4.137, 6.022, 8.86], [-0.091, 10.278, 9.113], [0.042, 2.258, 9.117], [0.041, 6.282, 9.327], [-4.108, 10.345, 9.379], [-4.275, 4.052, 10.342], [-8.065, 4.342, 10.413], [-0.256, 4.187, 10.698], [0.001, 8.421, 10.712], [2.216, 6.302, 10.892], [-4.04, 7.126, 11.46], [2.307, 8.604, 11.686], [-6.106, 4.611, 11.901], [-2.434, 4.298, 11.9], [1.64, 4.514, 12.402], [-1.461, 8.372, 12.686], [-4.744, 2.949, 14.135], [0.992, 2.103, 14.263], [-1.385, 5.528, 14.357], [1.694, 7.842, 14.455], [-3.988, 8.878, 14.564], [-4.366, 5.914, 15.404], [-3.576, 11.705, 15.515], [-1.908, 2.531, 15.52], [-1.069, 8.421, 15.652], [1.414, 5.01, 15.676], [-6.025, 4.632, 16.654], [-2.74, 7.126, 16.772], [-0.267, 3.765, 16.787], [0.6, 9.659, 16.805], [3.07, 6.323, 16.838], [-2.315, 10.052, 17.992], [-0.644, 0.89, 17.982], [-3.156, 4.233, 17.948], [-5.649, 7.53, 17.979], [0.16, 6.72, 18.033], [-6.05, 4.642, 19.121], [-0.255, 3.792, 19.185], [-2.756, 7.123, 19.18], [3.086, 6.293, 19.214], [0.605, 9.64, 19.197], [-4.812, 2.992, 20.371], [1.004, 2.127, 20.376], [-1.513, 5.457, 20.384], [-3.984, 8.782, 20.395], [1.845, 7.971, 20.395], [-4.411, 5.88, 21.581], [1.408, 5.05, 21.583], [-1.075, 8.378, 21.576], [-3.557, 11.704, 21.58], [-1.904, 2.562, 21.596], [-4.808, 2.974, 22.78], [0.998, 2.153, 22.788], [-1.499, 5.472, 22.788], [-3.985, 8.783, 22.793], [1.832, 7.957, 22.789], [-3.158, 4.228, 23.993], [-5.652, 7.548, 23.996], [0.164, 6.715, 23.989], [-2.326, 10.045, 23.984], [-0.656, 0.892, 23.988], [0.584, 9.629, 25.192], [-6.051, 4.653, 25.184], [-0.252, 3.818, 25.213], [-2.736, 7.13, 25.214], [3.064, 6.292, 25.184]]}, "structure_relaxed_in_r2scan": {"lattice_angstrom": [[4.156, 8.311, 0.0], [-8.311, 4.156, 0.0], [0.548, 3.386, 42.698]], "species": ["Si", "Si", "Si", "Si", "Si", "Si", "Si", "Si", "Si", "Si", "La", "La", "La", "La", "La", "As", "As", "As", "As", "As", "In", "In", "In", "In", "In", "La", "As", "As", "As", "As", "As", "Al", "Al", "Al", "Al", "Al", "As", "As", "As", "As", "As", "In", "In", "In", "In", "In", "As", "As", "As", "As", "As", "Al", "Al", "Al", "Al", "Al", "As", "As", "As", "As", "As", "In", "In", "In", "In", "In", "As", "As", "As", "As", "As", "Al", "Al", "Al", "Al", "Al", "As", "As", "As", "As", "As", "In", "In", "In", "In", "In", "As", "As", "As", "As", "As", "Al", "Al", "Al", "Al", "Al", "La", "As", "As", "As", "As", "As", "La", "La", "La", "La", "La", "Si", "Si", "Si", "Si", "Si", "Si", "Si", "Si", "Si", "Si", "La", "La", "La", "La", "La", "Si", "Si", "Si", "Si", "Si", "Si", "Si", "Si", "Si", "Si", "La", "La", "La", "La", "La", "Si", "Si", "Si", "Si", "Si", "Si", "Si", "Si", "Si", "Si", "La", "La", "La", "La", "La"], "cartesian_positions_angstrom": [[-2.831, 6.624, -16.152], [2.888, 5.853, -16.16], [-6.204, 4.165, -16.118], [0.426, 9.161, -16.168], [-0.36, 3.319, -16.169], [-4.126, 8.319, -15.083], [-1.596, 4.954, -15.012], [-0.805, 10.797, -14.959], [-7.439, 5.841, -14.956], [1.658, 7.521, -15.015], [-3.764, 11.243, -13.722], [-4.495, 5.396, -13.714], [-2.046, 2.081, -13.66], [-1.185, 7.857, -13.624], [1.248, 4.628, -13.617], [-4.128, 8.319, -12.746], [-5.092, 2.488, -12.435], [-7.318, 5.84, -12.419], [-1.669, 4.967, -12.435], [1.727, 7.519, -12.413], [-2.074, 2.078, -10.452], [-1.953, 9.195, -10.375], [-6.364, 7.452, -10.346], [-2.0, 6.347, -10.16], [2.014, 6.148, -10.141], [-6.233, 4.163, -9.965], [-4.27, 6.231, -8.722], [-4.029, 10.402, -8.71], [0.026, 2.065, -8.641], [-0.022, 10.41, -8.649], [0.001, 6.237, -8.434], [-4.13, 4.144, -7.227], [-4.151, 8.314, -7.299], [-0.018, 0.018, -7.22], [0.022, 4.1, -7.217], [-0.019, 8.377, -7.221], [-6.229, 4.156, -5.902], [-6.202, 8.31, -5.9], [2.071, 8.315, -5.892], [-2.068, 4.153, -5.891], [-2.104, 8.313, -5.899], [-2.078, 10.389, -4.298], [-6.233, 6.233, -4.298], [2.078, 6.233, -4.298], [-2.078, 2.078, -4.298], [-2.078, 6.233, -4.298], [-4.156, 2.078, -2.695], [-4.156, 6.233, -2.695], [-4.156, 10.389, -2.695], [0.0, 2.078, -2.695], [0.0, 6.233, -2.695], [-4.156, 4.156, -1.348], [-4.156, 8.311, -1.348], [0.0, 0.0, -1.348], [0.0, 4.156, -1.348], [0.0, 8.311, -1.348], [-6.233, 4.156, 0.0], [-6.233, 8.311, 0.0], [2.078, 8.311, 0.0], [-2.078, 4.156, 0.0], [-2.078, 8.311, 0.0], [-2.078, 10.389, 1.603], [-6.233, 6.233, 1.603], [2.078, 6.233, 1.603], [-2.078, 2.078, 1.603], [-2.078, 6.233, 1.603], [-4.156, 2.078, 3.206], [-4.156, 6.233, 3.206], [-4.156, 10.389, 3.206], [0.0, 2.078, 3.206], [0.0, 6.233, 3.206], [-4.156, 4.156, 4.554], [-4.156, 8.311, 4.554], [0.0, 0.0, 4.554], [0.0, 4.156, 4.554], [0.0, 8.311, 4.554], [-6.268, 4.151, 5.901], [-6.224, 8.4, 5.894], [2.081, 8.327, 5.927], [-2.055, 4.107, 5.878], [-2.079, 8.294, 5.888], [-6.283, 6.301, 7.418], [-1.997, 6.192, 7.441], [-2.122, 10.358, 7.482], [-2.079, 2.081, 7.558], [2.174, 6.285, 7.58], [-4.146, 5.998, 8.83], [-0.079, 10.264, 9.068], [0.032, 2.265, 9.097], [0.028, 6.277, 9.257], [-4.091, 10.357, 9.332], [-4.279, 4.018, 10.326], [-8.078, 4.343, 10.385], [-0.263, 4.206, 10.667], [-0.009, 8.399, 10.658], [2.22, 6.282, 10.856], [-4.023, 7.094, 11.431], [2.282, 8.569, 11.631], [-6.123, 4.57, 11.861], [-2.427, 4.281, 11.863], [1.655, 4.469, 12.313], [-1.456, 8.38, 12.614], [-4.764, 2.934, 14.143], [1.003, 2.099, 14.288], [-1.389, 5.544, 14.362], [1.69, 7.861, 14.452], [-3.973, 8.884, 14.535], [-4.363, 5.915, 15.416], [-3.583, 11.713, 15.526], [-1.912, 2.53, 15.523], [-1.074, 8.417, 15.661], [1.41, 5.029, 15.663], [-6.015, 4.629, 16.64], [-2.742, 7.128, 16.752], [-0.262, 3.772, 16.772], [0.588, 9.654, 16.791], [3.068, 6.326, 16.81], [-2.317, 10.055, 18.004], [-0.649, 0.892, 17.984], [-3.158, 4.231, 17.941], [-5.645, 7.53, 17.976], [0.158, 6.723, 18.039], [-6.059, 4.65, 19.138], [-0.251, 3.792, 19.187], [-2.756, 7.129, 19.186], [3.083, 6.296, 19.22], [0.6, 9.646, 19.204], [-4.819, 3.005, 20.392], [1.015, 2.129, 20.399], [-1.511, 5.459, 20.389], [-3.986, 8.784, 20.416], [1.838, 7.978, 20.422], [-4.414, 5.889, 21.62], [1.415, 5.046, 21.622], [-1.084, 8.388, 21.631], [-3.563, 11.71, 21.636], [-1.903, 2.562, 21.647], [-4.819, 2.984, 22.843], [1.002, 2.143, 22.85], [-1.499, 5.467, 22.825], [-3.994, 8.797, 22.851], [1.831, 7.957, 22.844], [-3.164, 4.23, 24.062], [-5.655, 7.547, 24.082], [0.165, 6.713, 24.055], [-2.33, 10.055, 24.096], [-0.653, 0.892, 24.093], [0.579, 9.626, 25.29], [-6.06, 4.657, 25.305], [-0.258, 3.811, 25.292], [-2.737, 7.132, 25.285], [3.065, 6.285, 25.302]]}}], "notes_on_the_results": {"notes": ["in cells 1 and 2 the two interfaces together are rich in the semiconductor's anions, as the search could choose among a face's endings and add atoms; a real contact with fewer to draw on could have another barrier", "in all of its cells the two crystals have mixed, so the interface isn't abrupt: the barrier there is that of the mixed layer found, and not of the contact's own crystal and face, and the interface energy includes the heat of that reaction, as far as this thin cell and short search let it go", "the search could add or remove atoms at the chemical potentials given, as if from a reservoir, and the interface energy includes what that gained; had the two crystals been their only source, with pure elements left over or the alloy's proportions shifted, the same cells would give 0.50 J/m², or less if those elements reacted in turn", "along (001) this ordered alloy is a stack of pure planes, and the search tried only three of each face's four endings, so which parent compound's layer meets the contact, and a surplus of up to a plane, may come from that limit or from only a slight preference"]}, "run_times": ["structure search with the learned potential PET-MAD, 3 runs (134 to 152 atoms): 333 to 420 s each on 16 vCPUs (Intel Xeon).", "r²SCAN relaxation in our DFT code, 2 runs (134 to 152 atoms): 172 to 225 s each on 16 vCPUs (AMD EPYC).", "r²SCAN single point in our DFT code (134 atoms): 1,430 s on 16 vCPUs (AMD EPYC).", "r²SCAN single point in our DFT code (152 atoms): 231 s on 60 vCPUs (Intel Xeon)."]}